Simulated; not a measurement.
{"material": "NbB on c-BN(110)", "family": "contacts to nitride semiconductors", "design": {"semiconductor": "c-BN", "face": "(110)", "contact": "NbB"}, "name": "NbB on c-BN(110)", "semiconductor": "c-BN", "semiconductor_face": "(110)", "contact": "NbB", "contact_structure": "relaxed from COD 1511254", "contact_space_group": "Cmcm", "spin": "none, so any magnetic order is left out", "terminating_element": null, "segregated_element": null, "method": "Periodic cells of alternating semiconductor and contact, each with two interfaces and its own orientation of the contact, which takes the strain. The learned potential PET-MAD chose each cell's endings and arrangement. Our DFT code then relaxed all but the semiconductor's middle in r²SCAN (PAW, 480 eV). A barrier joins r²SCAN's Fermi level to the bulk's HSE06 band edges through the electrostatic potential in that middle, with spin–orbit coupling in the valence edge. It and the interface energy are means of the cell's two interfaces. The interface energy is against the bulk semiconductor and the strained contact, whose strain energy is the learned potential's, at the chemical potentials given, which are in the middle of any range that is left free, and against the pure element for any added atoms. That with no reservoir has each cell at the potentials that favour it least, of those that the two crystals allow. A relaxation has settled once its forces are under 0.12 eV/Å and the next step promises under 0.03 eV, or once they are under 0.35 eV/Å and two steps have gained under 0.03 eV.", "check_against_measurements": {"summary": "This method failed its comparison with measurements on such contacts. Against published electron barriers of 13 contacts on GaN and AlN, it was 1.16 eV off (root mean square), though studies of n-type and p-type layers differ by more than that among themselves. Within one study, the difference between two contacts was 1.00 eV off, which is worse than the 0.42 eV of predicting none. AlGaN₂, BN, most compounds and interface energies are unchecked. That comparison came before the search was made to favour stoichiometric faces, and a rerun of most of its cases was still worse than predicting none. The calculated gaps of GaN and AlN are 3.15 and 5.61 eV, against a measured 3.43 (Liu et al., MRS Proceedings) and 6.02 (Physical Review B 82, 075208, 2010). So these values are this method's, and aren't known to be a real contact's.", "properties": {}}, "notes": ["every interface is clean and at 0 K; the search lets the outer 3 to 4 Å of each crystal mix, which for a reactive metal can take up most or all of the contact, as that may be only 11 Å thick", "the search is short and can miss the lowest arrangement, and the barriers have no image lowering or band bending", "the k-mesh is shifted to leave out the zone's centre, so states at a band's very edge aren't sampled; a negative barrier means that the Fermi level lies in the band, and its size is rough", "VASP supplied the band edges' small steps from the k-mesh to the true extrema, and the spin–orbit shift", "in choosing the cells, any more or less N than a stoichiometric face has was priced at whichever end of the semiconductor's range of chemical potentials favours it least"], "electron_barrier_eV": 3.2, "hole_barrier_eV": 2.58, "hse06_band_gap_eV": 5.78, "interface_energy_J_per_m2": 4.11, "interface_energy_with_no_reservoir_J_per_m2": 4.85, "values_are": "means over the cells", "cells_without_a_result": 0, "barrier_standard_error_eV": 0.28, "barrier_standard_error_is": "from these cells' scatter", "chemical_potentials_against_the_elements_eV": {"B": -0.85, "N": -1.79, "Nb": -0.85}, "cells": [{"contact_face": "(010)", "contact_strains_percent": [5.5, 0.6], "area_angstrom2": 55.4, "formula": "B120N90Nb30", "electron_barrier_eV": 2.91, "hole_barrier_eV": 2.87, "interface_energy_J_per_m2": 4.42, "k_mesh": [4, 4, 1], "largest_force_eV_per_angstrom": 0.229, "relaxation_settled": true, "thickest_mixed_layer_angstrom": 0.0, "contact_atoms": 60, "contact_atoms_over_3.6_angstrom_from_the_semiconductors": 40, "structure_from_the_learned_potential": {"lattice_angstrom": [[0.0, 7.227, 0.0], [-7.665, 0.0, 0.0], [-2.316, -2.891, 33.024]], "species": ["Nb", "Nb", "Nb", "Nb", "Nb", "B", "B", "B", "B", "B", "B", "B", "B", "B", "B", "Nb", "Nb", "Nb", "Nb", "Nb", "N", "N", "N", "N", "N", "B", "B", "B", "N", "B", "B", "B", "N", "B", "B", "N", "N", "N", "B", "B", "N", "B", "B", "N", "N", "N", "N", "B", "B", "B", "N", "N", "B", "N", "B", "B", "B", "B", "B", "B", "N", "B", "N", "N", "N", "N", "B", "N", "N", "N", "N", "N", "N", "N", "B", "B", "B", "B", "B", "B", "N", "N", "N", "N", "N", "N", "B", "B", "B", "B", "B", "B", "N", "N", "N", "N", "N", "N", "B", "B", "B", "B", "B", "B", "N", "N", "N", "N", "N", "N", "B", "B", "B", "B", "B", "B", "N", "N", "N", "N", "N", "N", "B", "B", "B", "B", "B", "B", "N", "N", "N", "N", "N", "N", "B", "B", "B", "B", "B", "B", "B", "N", "N", "B", "B", "N", "B", "N", "N", "N", "B", "B", "N", "B", "N", "N", "N", "B", "B", "N", "B", "B", "N", "B", "B", "B", "B", "B", "B", "N", "N", "N", "B", "N", "N", "N", "N", "B", "B", "N", "N", "B", "B", "N", "N", "B", "B", "N", "B", "B", "B", "N", "B", "B", "B", "N", "N", "N", "N", "N", "Nb", "Nb", "Nb", "Nb", "Nb", "B", "B", "B", "B", "B", "B", "B", "B", "B", "B", "Nb", "Nb", "Nb", "Nb", "Nb", "Nb", "Nb", "Nb", "Nb", "Nb", "B", "B", "B", "B", "B", "B", "B", "B", "B", "B", "Nb", "Nb", "Nb", "Nb", "Nb"], "cartesian_positions_angstrom": [[-5.274, 6.554, -12.833], [-0.708, 5.104, -12.82], [-2.237, 0.759, -12.807], [-6.823, 2.229, -12.802], [-3.77, 3.654, -12.747], [-1.48, 2.931, -12.088], [-7.618, 0.062, -12.087], [-6.058, 4.398, -12.058], [-2.995, 5.815, -12.015], [-4.516, 1.495, -12.006], [-6.836, 5.868, -11.184], [-0.695, 1.535, -11.156], [-2.24, 4.353, -11.141], [-3.747, 0.004, -11.134], [-5.305, 2.931, -11.064], [-6.111, 0.728, -10.315], [-0.031, 3.818, -10.316], [-4.689, 5.228, -10.219], [-1.381, 6.566, -10.198], [-2.843, 2.036, -10.167], [-1.252, 4.498, -8.321], [-6.366, 4.44, -8.317], [-3.844, 4.458, -8.288], [-1.339, 0.865, -8.308], [-3.824, 0.921, -8.277], [-2.536, 3.655, -8.281], [-5.097, 0.058, -8.267], [-0.024, 0.106, -8.256], [-6.398, 0.884, -8.233], [-2.586, 0.088, -8.174], [-7.66, 3.688, -8.092], [-5.107, 3.742, -8.053], [-0.0, 6.312, -7.058], [-1.266, 5.427, -7.042], [-6.389, 5.445, -7.039], [-5.107, 6.308, -7.05], [-2.561, 6.289, -7.035], [-2.55, 2.709, -7.029], [-3.822, 1.811, -7.019], [-1.296, 1.81, -7.033], [-5.11, 2.687, -7.021], [-3.833, 5.427, -7.008], [-6.387, 1.799, -7.006], [-0.005, 2.676, -7.003], [-6.387, 4.514, -5.756], [-1.269, 4.517, -5.749], [-1.286, 0.896, -5.758], [-2.544, 3.612, -5.734], [-5.105, -0.004, -5.738], [-7.672, -0.002, -5.739], [-3.829, 4.511, -5.741], [-3.83, 0.899, -5.744], [-2.558, -0.008, -5.726], [-6.387, 0.889, -5.736], [-0.001, 3.607, -5.712], [-5.106, 3.622, -5.706], [-6.385, 5.42, -4.46], [-1.279, 5.427, -4.459], [-1.28, 1.801, -4.461], [-3.829, 1.807, -4.457], [0.004, 6.322, -4.48], [-3.834, 5.418, -4.454], [-5.11, 6.323, -4.478], [-2.552, 2.71, -4.473], [-5.111, 2.71, -4.472], [-2.562, 6.322, -4.472], [-6.387, 1.803, -4.457], [-0.004, 2.706, -4.462], [-1.278, 4.517, -3.194], [-1.278, 0.903, -3.194], [-6.387, 4.517, -3.194], [-6.387, 0.903, -3.194], [-3.832, 4.517, -3.194], [-3.832, 0.903, -3.194], [0.0, 0.0, -3.194], [0.0, 3.613, -3.194], [-5.11, 0.0, -3.194], [-5.11, 3.613, -3.194], [-2.555, 0.0, -3.194], [-2.555, 3.613, -3.194], [0.0, 6.323, -1.916], [0.0, 2.71, -1.916], [-5.11, 6.323, -1.916], [-5.11, 2.71, -1.916], [-2.555, 6.323, -1.916], [-2.555, 2.71, -1.916], [-6.387, 1.807, -1.916], [-6.387, 5.42, -1.916], [-3.832, 1.807, -1.916], [-3.832, 5.42, -1.916], [-1.278, 1.807, -1.916], [-1.278, 5.42, -1.916], [-6.387, 0.903, -0.639], [-6.387, 4.517, -0.639], [-3.832, 0.903, -0.639], [-3.832, 4.517, -0.639], [-1.278, 0.903, -0.639], [-1.278, 4.517, -0.639], [-5.11, 3.613, -0.639], [-5.11, 7.227, -0.639], [-2.555, 3.613, -0.639], [-2.555, 7.227, -0.639], [0.0, 3.613, -0.639], [0.0, 7.227, -0.639], [-5.11, 2.71, 0.639], [-5.11, 6.323, 0.639], [-2.555, 2.71, 0.639], [-2.555, 6.323, 0.639], [-7.665, 2.71, 0.639], [-7.665, 6.323, 0.639], [-3.832, 5.42, 0.639], [-3.832, 1.807, 0.639], [-1.278, 5.42, 0.639], [-1.278, 1.807, 0.639], [-6.387, 5.42, 0.639], [-6.387, 1.807, 0.639], [-3.832, 4.517, 1.916], [-3.832, 0.903, 1.916], [-1.278, 4.517, 1.916], [-1.278, 0.903, 1.916], [-6.387, 4.517, 1.916], [-6.387, 0.903, 1.916], [-2.555, 0.0, 1.916], [-2.555, 3.613, 1.916], [0.0, 0.0, 1.916], [0.0, 3.613, 1.916], [-5.11, 0.0, 1.916], [-5.11, 3.613, 1.916], [-2.555, 6.323, 3.194], [-2.555, 2.71, 3.194], [0.0, 6.323, 3.194], [0.0, 2.71, 3.194], [-5.11, 6.323, 3.194], [-5.11, 2.71, 3.194], [-1.278, 1.807, 3.194], [-1.278, 5.42, 3.194], [-6.387, 1.807, 3.194], [-6.387, 5.42, 3.194], [-3.832, 1.807, 3.194], [-3.832, 5.42, 3.194], [-0.008, 3.614, 4.451], [-6.394, 0.894, 4.467], [-1.286, 0.896, 4.468], [-5.115, 3.604, 4.458], [-5.111, -0.003, 4.461], [-3.842, 4.509, 4.466], [-7.673, -0.008, 4.466], [-1.287, 4.513, 4.471], [-3.834, 0.901, 4.471], [-6.39, 4.51, 4.472], [-2.561, 3.606, 4.467], [-2.56, -0.007, 4.459], [-0.01, 2.709, 5.733], [-6.397, 1.798, 5.732], [-5.118, 2.702, 5.745], [-5.11, 6.313, 5.743], [-2.56, 6.316, 5.74], [-1.289, 1.8, 5.735], [-3.831, 5.41, 5.736], [-2.563, 2.706, 5.752], [-6.388, 5.414, 5.744], [-3.834, 1.801, 5.741], [-0.001, 6.314, 5.754], [-1.281, 5.416, 5.742], [-5.116, 3.617, 6.988], [-0.01, 3.614, 6.987], [-2.566, -0.017, 7.002], [-5.11, -0.01, 7.011], [-2.555, 3.611, 7.016], [-6.387, 0.891, 7.011], [-3.841, 4.506, 7.021], [-3.836, 0.896, 7.024], [-0.002, -0.005, 7.013], [-6.394, 4.513, 7.037], [-1.289, 0.886, 7.026], [-1.281, 4.517, 7.033], [-0.014, 2.67, 8.266], [-6.392, 1.799, 8.28], [-3.838, 5.413, 8.291], [-5.116, 2.683, 8.303], [-2.55, 2.702, 8.304], [-3.829, 1.805, 8.305], [-1.3, 1.802, 8.301], [-2.572, 6.288, 8.315], [-5.108, 6.304, 8.321], [-6.396, 5.444, 8.32], [-1.275, 5.42, 8.33], [-0.009, 6.316, 8.334], [-5.114, 3.742, 9.328], [0.006, 3.682, 9.359], [-2.594, 0.089, 9.447], [-6.402, 0.882, 9.502], [-0.028, 0.107, 9.53], [-5.103, 0.054, 9.539], [-2.542, 3.654, 9.553], [-3.832, 0.913, 9.564], [-3.852, 4.449, 9.567], [-1.342, 0.856, 9.572], [-1.256, 4.482, 9.602], [-6.369, 4.44, 9.598], [-2.867, 2.046, 11.442], [-1.388, 6.574, 11.464], [-4.7, 5.227, 11.487], [-0.053, 3.814, 11.583], [-6.123, 0.723, 11.585], [-5.317, 2.928, 12.333], [-3.762, 0.006, 12.406], [-2.263, 4.356, 12.41], [-0.713, 1.536, 12.427], [-6.854, 5.866, 12.455], [-4.531, 1.494, 13.28], [-3.008, 5.816, 13.287], [-6.073, 4.395, 13.325], [-7.633, 0.06, 13.358], [-1.496, 2.931, 13.361], [-3.786, 3.653, 14.021], [-6.836, 2.227, 14.074], [-2.251, 0.758, 14.079], [-0.722, 5.102, 14.09], [-5.29, 6.554, 14.106], [-1.488, 2.939, 15.901], [-3.023, 5.825, 15.901], [-6.078, 4.386, 15.902], [-4.549, 1.494, 15.895], [-7.61, 0.054, 15.914], [-3.783, 3.658, 16.616], [-5.315, 6.552, 16.637], [-0.71, 5.106, 16.628], [-6.845, 2.215, 16.626], [-2.25, 0.77, 16.626], [-3.016, 2.213, 17.662], [-4.55, 5.104, 17.67], [-7.612, 3.662, 17.661], [-6.078, 0.772, 17.681], [-1.482, 6.552, 17.667], [-5.321, 2.935, 18.395], [-6.847, 5.831, 18.402], [-2.247, 4.39, 18.381], [-0.713, 1.497, 18.394], [-3.787, 0.049, 18.392]]}, "structure_relaxed_in_r2scan": {"lattice_angstrom": [[0.0, 7.227, 0.0], [-7.665, 0.0, 0.0], [-2.293, -2.894, 33.026]], "species": ["Nb", "Nb", "Nb", "Nb", "Nb", "B", "B", "B", "B", "B", "B", "B", "B", "B", "B", "Nb", "Nb", "Nb", "Nb", "Nb", "N", "N", "N", "N", "N", "B", "B", "B", "N", "B", "B", "B", "N", "B", "B", "N", "N", "N", "B", "B", "N", "B", "B", "N", "N", "N", "N", "B", "B", "B", "N", "N", "B", "N", "B", "B", "B", "B", "B", "B", "N", "B", "N", "N", "N", "N", "B", "N", "N", "N", "N", "N", "N", "N", "B", "B", "B", "B", "B", "B", "N", "N", "N", "N", "N", "N", "B", "B", "B", "B", "B", "B", "N", "N", "N", "N", "N", "N", "B", "B", "B", "B", "B", "B", "N", "N", "N", "N", "N", "N", "B", "B", "B", "B", "B", "B", "N", "N", "N", "N", "N", "N", "B", "B", "B", "B", "B", "B", "N", "N", "N", "N", "N", "N", "B", "B", "B", "B", "B", "B", "B", "N", "N", "B", "B", "N", "B", "N", "N", "N", "B", "B", "N", "B", "N", "N", "N", "B", "B", "N", "B", "B", "N", "B", "B", "B", "B", "B", "B", "N", "N", "N", "B", "N", "N", "N", "N", "B", "B", "N", "N", "B", "B", "N", "N", "B", "B", "N", "B", "B", "B", "N", "B", "B", "B", "N", "N", "N", "N", "N", "Nb", "Nb", "Nb", "Nb", "Nb", "B", "B", "B", "B", "B", "B", "B", "B", "B", "B", "Nb", "Nb", "Nb", "Nb", "Nb", "Nb", "Nb", "Nb", "Nb", "Nb", "B", "B", "B", "B", "B", "B", "B", "B", "B", "B", "Nb", "Nb", "Nb", "Nb", "Nb"], "cartesian_positions_angstrom": [[-5.281, 6.554, -12.831], [-0.722, 5.1, -12.81], [-2.237, 0.768, -12.779], [-6.827, 2.234, -12.778], [-3.789, 3.658, -12.756], [-1.494, 2.941, -12.086], [-7.624, 0.067, -12.062], [-6.052, 4.39, -12.033], [-3.011, 5.816, -12.022], [-4.528, 1.481, -12.004], [-6.826, 5.866, -11.162], [-0.71, 1.546, -11.142], [-2.273, 4.377, -11.125], [-3.776, -0.002, -11.112], [-5.296, 2.935, -11.057], [-6.091, 0.709, -10.312], [-0.074, 3.838, -10.335], [-4.625, 5.208, -10.209], [-1.38, 6.554, -10.189], [-2.872, 2.073, -10.206], [-1.241, 4.53, -8.342], [-6.352, 4.448, -8.298], [-3.855, 4.482, -8.269], [-1.345, 0.818, -8.33], [-3.83, 0.934, -8.27], [-2.536, 3.653, -8.346], [-5.091, 0.06, -8.262], [-0.008, 0.112, -8.245], [-6.388, 0.894, -8.234], [-2.61, 0.111, -8.134], [-7.643, 3.671, -8.138], [-5.103, 3.735, -8.06], [0.009, 6.325, -7.056], [-1.258, 5.429, -7.078], [-6.379, 5.448, -7.069], [-5.102, 6.322, -7.035], [-2.565, 6.299, -7.025], [-2.542, 2.72, -7.032], [-3.815, 1.825, -7.033], [-1.299, 1.815, -7.044], [-5.104, 2.696, -7.015], [-3.834, 5.429, -7.028], [-6.385, 1.812, -7.032], [-0.008, 2.681, -7.013], [-6.387, 4.52, -5.757], [-1.271, 4.528, -5.757], [-1.276, 0.895, -5.759], [-2.541, 3.619, -5.753], [-5.109, 0.005, -5.744], [-7.657, 0.001, -5.75], [-3.825, 4.521, -5.74], [-3.829, 0.906, -5.742], [-2.558, 0.001, -5.733], [-6.385, 0.908, -5.743], [-0.005, 3.619, -5.734], [-5.103, 3.63, -5.717], [-6.386, 5.419, -4.476], [-1.276, 5.421, -4.476], [-1.275, 1.803, -4.473], [-3.827, 1.804, -4.471], [0.003, 6.321, -4.473], [-3.83, 5.42, -4.466], [-5.11, 6.321, -4.47], [-2.548, 2.707, -4.471], [-5.108, 2.71, -4.467], [-2.553, 6.323, -4.469], [-6.386, 1.804, -4.468], [0.001, 2.709, -4.47], [-1.278, 4.517, -3.194], [-1.278, 0.903, -3.194], [-6.387, 4.517, -3.194], [-6.387, 0.903, -3.194], [-3.832, 4.517, -3.194], [-3.832, 0.903, -3.194], [0.0, 0.0, -3.194], [0.0, 3.613, -3.194], [-5.11, 0.0, -3.194], [-5.11, 3.613, -3.194], [-2.555, 0.0, -3.194], [-2.555, 3.613, -3.194], [0.0, 6.323, -1.916], [0.0, 2.71, -1.916], [-5.11, 6.323, -1.916], [-5.11, 2.71, -1.916], [-2.555, 6.323, -1.916], [-2.555, 2.71, -1.916], [-6.387, 1.807, -1.916], [-6.387, 5.42, -1.916], [-3.832, 1.807, -1.916], [-3.832, 5.42, -1.916], [-1.278, 1.807, -1.916], [-1.278, 5.42, -1.916], [-6.387, 0.903, -0.639], [-6.387, 4.517, -0.639], [-3.832, 0.903, -0.639], [-3.832, 4.517, -0.639], [-1.278, 0.903, -0.639], [-1.278, 4.517, -0.639], [-5.11, 3.613, -0.639], [-5.11, 7.227, -0.639], [-2.555, 3.613, -0.639], [-2.555, 7.227, -0.639], [0.0, 3.613, -0.639], [0.0, 7.227, -0.639], [-5.11, 2.71, 0.639], [-5.11, 6.323, 0.639], [-2.555, 2.71, 0.639], [-2.555, 6.323, 0.639], [-7.665, 2.71, 0.639], [-7.665, 6.323, 0.639], [-3.832, 5.42, 0.639], [-3.832, 1.807, 0.639], [-1.278, 5.42, 0.639], [-1.278, 1.807, 0.639], [-6.387, 5.42, 0.639], [-6.387, 1.807, 0.639], [-3.832, 4.517, 1.916], [-3.832, 0.903, 1.916], [-1.278, 4.517, 1.916], [-1.278, 0.903, 1.916], [-6.387, 4.517, 1.916], [-6.387, 0.903, 1.916], [-2.555, 0.0, 1.916], [-2.555, 3.613, 1.916], [0.0, 0.0, 1.916], [0.0, 3.613, 1.916], [-5.11, 0.0, 1.916], [-5.11, 3.613, 1.916], [-2.555, 6.323, 3.194], [-2.555, 2.71, 3.194], [0.0, 6.323, 3.194], [0.0, 2.71, 3.194], [-5.11, 6.323, 3.194], [-5.11, 2.71, 3.194], [-1.278, 1.807, 3.194], [-1.278, 5.42, 3.194], [-6.387, 1.807, 3.194], [-6.387, 5.42, 3.194], [-3.832, 1.807, 3.194], [-3.832, 5.42, 3.194], [-0.003, 3.612, 4.468], [-6.382, 0.905, 4.469], [-1.275, 0.901, 4.471], [-5.108, 3.612, 4.467], [-5.106, -0.003, 4.473], [-3.831, 4.516, 4.467], [-7.66, 0.001, 4.471], [-1.275, 4.518, 4.471], [-3.826, 0.902, 4.467], [-6.388, 4.511, 4.467], [-2.551, 3.615, 4.47], [-2.55, -0.004, 4.47], [-0.003, 2.709, 5.746], [-6.388, 1.806, 5.745], [-5.107, 2.705, 5.74], [-5.115, 6.317, 5.749], [-2.552, 6.317, 5.745], [-1.282, 1.806, 5.748], [-3.832, 5.42, 5.742], [-2.555, 2.711, 5.746], [-6.39, 5.415, 5.748], [-3.826, 1.801, 5.747], [0.003, 6.323, 5.751], [-1.272, 5.416, 5.756], [-5.108, 3.625, 6.99], [-0.004, 3.617, 7.01], [-2.554, -0.006, 7.01], [-5.108, -0.001, 7.024], [-2.547, 3.618, 7.03], [-6.385, 0.902, 7.015], [-3.831, 4.519, 7.015], [-3.826, 0.898, 7.014], [0.008, -0.002, 7.03], [-6.389, 4.519, 7.03], [-1.275, 0.893, 7.033], [-1.272, 4.519, 7.038], [-0.008, 2.68, 8.29], [-6.386, 1.81, 8.303], [-3.833, 5.426, 8.306], [-5.104, 2.694, 8.293], [-2.544, 2.716, 8.306], [-3.816, 1.818, 8.306], [-1.299, 1.814, 8.316], [-2.564, 6.298, 8.305], [-5.104, 6.314, 8.315], [-6.382, 5.442, 8.345], [-1.259, 5.425, 8.356], [0.008, 6.322, 8.333], [-5.101, 3.737, 9.335], [0.023, 3.674, 9.41], [-2.61, 0.109, 9.415], [-6.391, 0.897, 9.51], [-0.008, 0.112, 9.521], [-5.093, 0.062, 9.533], [-2.537, 3.648, 9.622], [-3.83, 0.932, 9.548], [-3.853, 4.482, 9.547], [-1.346, 0.822, 9.607], [-1.241, 4.528, 9.621], [-6.351, 4.444, 9.575], [-2.862, 2.067, 11.477], [-1.376, 6.554, 11.463], [-4.611, 5.204, 11.488], [-0.075, 3.832, 11.611], [-6.081, 0.706, 11.586], [-5.29, 2.93, 12.33], [-3.773, -0.006, 12.39], [-2.268, 4.376, 12.401], [-0.701, 1.544, 12.421], [-6.82, 5.859, 12.437], [-4.521, 1.477, 13.282], [-3.009, 5.814, 13.292], [-6.047, 4.383, 13.304], [-7.616, 0.062, 13.34], [-1.496, 2.939, 13.364], [-3.786, 3.656, 14.033], [-6.827, 2.231, 14.058], [-2.233, 0.767, 14.056], [-0.72, 5.099, 14.084], [-5.289, 6.55, 14.113], [-1.477, 2.938, 15.921], [-3.01, 5.826, 15.916], [-6.073, 4.383, 15.91], [-4.53, 1.492, 15.91], [-7.604, 0.045, 15.922], [-3.773, 3.658, 16.633], [-5.307, 6.552, 16.643], [-0.704, 5.104, 16.64], [-6.837, 2.212, 16.636], [-2.238, 0.766, 16.639], [-3.004, 2.208, 17.667], [-4.538, 5.099, 17.665], [-7.602, 3.662, 17.659], [-6.071, 0.772, 17.668], [-1.471, 6.549, 17.664], [-5.311, 2.932, 18.385], [-6.828, 5.828, 18.391], [-2.238, 4.382, 18.382], [-0.706, 1.494, 18.393], [-3.785, 0.045, 18.386]]}}, {"contact_face": "(110)", "contact_strains_percent": [-1.2, -5.3], "area_angstrom2": 27.7, "formula": "B55N41Nb20", "electron_barrier_eV": 3.48, "hole_barrier_eV": 2.3, "interface_energy_J_per_m2": 3.79, "k_mesh": [6, 4, 1], "largest_force_eV_per_angstrom": 0.332, "relaxation_settled": true, "thickest_mixed_layer_angstrom": 0.0, "contact_atoms": 36, "contact_atoms_over_3.6_angstrom_from_the_semiconductors": 22, "structure_from_the_learned_potential": {"lattice_angstrom": [[2.555, 3.613, 0.0], [-5.11, 3.613, 0.0], [0.008, -2.691, 32.501]], "species": ["Nb", "Nb", "B", "B", "B", "B", "Nb", "Nb", "Nb", "Nb", "N", "N", "B", "N", "N", "B", "B", "B", "B", "N", "N", "N", "B", "N", "N", "B", "B", "B", "N", "B", "B", "N", "N", "N", "B", "N", "N", "N", "B", "B", "B", "N", "N", "N", "B", "B", "B", "N", "N", "N", "B", "B", "B", "N", "N", "N", "B", "B", "B", "N", "N", "N", "B", "B", "B", "N", "N", "N", "B", "B", "B", "N", "B", "B", "N", "N", "B", "B", "N", "N", "N", "B", "B", "B", "N", "B", "N", "B", "N", "N", "Nb", "Nb", "Nb", "Nb", "B", "B", "B", "B", "Nb", "Nb", "Nb", "Nb", "B", "B", "B", "B", "Nb", "Nb", "Nb", "Nb", "B", "B", "B", "B", "Nb", "Nb"], "cartesian_positions_angstrom": [[0.636, 2.064, -13.311], [-1.918, 3.878, -13.292], [-0.672, 5.647, -12.384], [1.87, 3.811, -12.336], [0.075, 3.964, -11.994], [-2.503, 5.768, -11.968], [-1.232, 2.107, -11.074], [-3.835, 3.928, -11.028], [-1.223, 4.795, -10.234], [1.259, 2.981, -10.182], [-2.525, 2.969, -9.697], [-3.836, 4.545, -8.314], [-2.568, 3.633, -8.302], [1.294, 4.425, -8.3], [-1.275, 4.496, -8.179], [0.03, 0.121, -8.177], [-0.001, 3.706, -8.164], [-1.282, 1.798, -7.054], [1.286, 1.812, -7.046], [-2.556, 2.694, -7.031], [-0.007, 2.681, -7.033], [-2.537, 6.319, -7.028], [-1.272, 5.427, -6.991], [-1.28, 0.892, -5.752], [-3.83, 4.516, -5.754], [-2.549, 3.611, -5.739], [0.007, 0.001, -5.733], [-0.006, 3.605, -5.727], [-1.274, 4.516, -5.721], [-1.279, 1.804, -4.465], [1.283, 1.803, -4.468], [0.002, 2.702, -4.47], [-2.552, 2.708, -4.465], [-2.552, 6.321, -4.47], [-1.27, 5.419, -4.456], [-1.278, 4.517, -3.194], [-3.832, 4.517, -3.194], [-1.278, 0.903, -3.194], [-2.555, 3.613, -3.194], [-5.11, 3.613, -3.194], [0.0, 3.613, -3.194], [-2.555, 2.71, -1.916], [-2.555, 6.323, -1.916], [0.0, 2.71, -1.916], [-1.278, 5.42, -1.916], [1.278, 1.807, -1.916], [-1.278, 1.807, -1.916], [-1.278, 4.517, -0.639], [-3.832, 4.517, -0.639], [-1.278, 0.903, -0.639], [-2.555, 3.613, -0.639], [0.0, 0.0, -0.639], [0.0, 3.613, -0.639], [-2.555, 2.71, 0.639], [-2.555, 6.323, 0.639], [0.0, 2.71, 0.639], [-1.278, 5.42, 0.639], [-3.832, 5.42, 0.639], [-1.278, 1.807, 0.639], [-1.278, 4.517, 1.916], [-3.832, 4.517, 1.916], [-1.278, 0.903, 1.916], [-2.555, 3.613, 1.916], [-5.11, 3.613, 1.916], [0.0, 3.613, 1.916], [-2.555, 2.71, 3.194], [-2.555, 6.323, 3.194], [0.0, 2.71, 3.194], [-1.278, 5.42, 3.194], [1.278, 1.807, 3.194], [-1.278, 1.807, 3.194], [-1.28, 4.516, 4.45], [-0.005, 3.613, 4.451], [-0.001, 0.004, 4.457], [-1.281, 0.904, 4.484], [-3.834, 4.52, 4.475], [-2.555, 3.612, 4.469], [-1.278, 5.426, 5.721], [-2.544, 6.319, 5.749], [-0.012, 2.683, 5.756], [-2.562, 2.694, 5.76], [1.28, 1.811, 5.771], [-1.288, 1.808, 5.781], [-0.002, 3.706, 6.887], [-1.278, 4.488, 6.908], [0.026, 0.122, 6.908], [-3.836, 4.545, 7.026], [-2.579, 3.633, 7.031], [1.287, 4.44, 7.031], [-2.546, 2.974, 8.429], [1.273, 2.996, 8.908], [-1.244, 4.81, 8.963], [-3.863, 3.921, 9.769], [-1.261, 2.09, 9.791], [-2.592, 5.662, 10.708], [-0.015, 3.849, 10.714], [0.712, 2.19, 11.084], [-1.85, 3.992, 11.115], [-0.602, 5.746, 12.026], [1.951, 3.938, 12.037], [-0.633, 2.993, 12.915], [-3.193, 4.802, 12.917], [0.612, 4.759, 13.871], [-1.942, 6.564, 13.871], [1.344, 3.081, 14.227], [-1.211, 4.888, 14.223], [0.034, 1.229, 15.174], [-2.521, 3.036, 15.174], [0.002, 3.895, 16.059], [-2.552, 5.701, 16.058], [-1.305, 2.045, 17.007], [-3.861, 3.849, 17.004], [1.98, 3.98, 17.36], [-0.574, 5.785, 17.359], [0.674, 2.128, 18.316], [-1.886, 3.937, 18.318]]}, "structure_relaxed_in_r2scan": {"lattice_angstrom": [[2.555, 3.613, 0.0], [-5.11, 3.613, 0.0], [-0.013, -2.688, 32.528]], "species": ["Nb", "Nb", "B", "B", "B", "B", "Nb", "Nb", "Nb", "Nb", "N", "N", "B", "N", "N", "B", "B", "B", "B", "N", "N", "N", "B", "N", "N", "B", "B", "B", "N", "B", "B", "N", "N", "N", "B", "N", "N", "N", "B", "B", "B", "N", "N", "N", "B", "B", "B", "N", "N", "N", "B", "B", "B", "N", "N", "N", "B", "B", "B", "N", "N", "N", "B", "B", "B", "N", "N", "N", "B", "B", "B", "N", "B", "B", "N", "N", "B", "B", "N", "N", "N", "B", "B", "B", "N", "B", "N", "B", "N", "N", "Nb", "Nb", "Nb", "Nb", "B", "B", "B", "B", "Nb", "Nb", "Nb", "Nb", "B", "B", "B", "B", "Nb", "Nb", "Nb", "Nb", "B", "B", "B", "B", "Nb", "Nb"], "cartesian_positions_angstrom": [[0.645, 2.082, -13.329], [-1.914, 3.896, -13.304], [-0.669, 5.666, -12.39], [1.871, 3.835, -12.36], [0.064, 3.982, -12.005], [-2.497, 5.787, -11.995], [-1.234, 2.116, -11.046], [-3.838, 3.963, -11.016], [-1.231, 4.83, -10.212], [1.258, 2.988, -10.232], [-2.526, 2.999, -9.705], [-3.836, 4.557, -8.314], [-2.571, 3.654, -8.302], [1.291, 4.414, -8.335], [-1.274, 4.498, -8.179], [0.032, 0.128, -8.186], [-0.01, 3.702, -8.174], [-1.283, 1.805, -7.054], [1.288, 1.824, -7.053], [-2.553, 2.698, -7.044], [-0.01, 2.682, -7.038], [-2.537, 6.33, -7.029], [-1.273, 5.442, -7.005], [-1.28, 0.897, -5.755], [-3.822, 4.519, -5.752], [-2.547, 3.612, -5.758], [0.007, 0.007, -5.744], [-0.006, 3.61, -5.74], [-1.275, 4.518, -5.729], [-1.281, 1.806, -4.474], [1.282, 1.803, -4.476], [0.002, 2.705, -4.471], [-2.552, 2.714, -4.472], [-2.553, 6.323, -4.469], [-1.272, 5.42, -4.467], [-1.278, 4.517, -3.194], [-3.832, 4.517, -3.194], [-1.278, 0.903, -3.194], [-2.555, 3.613, -3.194], [-5.11, 3.613, -3.194], [0.0, 3.613, -3.194], [-2.555, 2.71, -1.916], [-2.555, 6.323, -1.916], [0.0, 2.71, -1.916], [-1.278, 5.42, -1.916], [1.278, 1.807, -1.916], [-1.278, 1.807, -1.916], [-1.278, 4.517, -0.639], [-3.832, 4.517, -0.639], [-1.278, 0.903, -0.639], [-2.555, 3.613, -0.639], [0.0, 0.0, -0.639], [0.0, 3.613, -0.639], [-2.555, 2.71, 0.639], [-2.555, 6.323, 0.639], [0.0, 2.71, 0.639], [-1.278, 5.42, 0.639], [-3.832, 5.42, 0.639], [-1.278, 1.807, 0.639], [-1.278, 4.517, 1.916], [-3.832, 4.517, 1.916], [-1.278, 0.903, 1.916], [-2.555, 3.613, 1.916], [-5.11, 3.613, 1.916], [0.0, 3.613, 1.916], [-2.555, 2.71, 3.194], [-2.555, 6.323, 3.194], [0.0, 2.71, 3.194], [-1.278, 5.42, 3.194], [1.278, 1.807, 3.194], [-1.278, 1.807, 3.194], [-1.274, 4.516, 4.448], [-0.006, 3.609, 4.466], [0.005, 0.008, 4.468], [-1.283, 0.898, 4.476], [-3.826, 4.521, 4.468], [-2.549, 3.613, 4.476], [-1.272, 5.438, 5.725], [-2.539, 6.326, 5.748], [-0.014, 2.671, 5.753], [-2.554, 2.695, 5.758], [1.288, 1.815, 5.781], [-1.289, 1.798, 5.78], [-0.022, 3.683, 6.891], [-1.282, 4.488, 6.899], [0.04, 0.113, 6.92], [-3.83, 4.542, 7.023], [-2.576, 3.639, 7.02], [1.281, 4.393, 7.058], [-2.553, 2.989, 8.428], [1.263, 3.029, 8.96], [-1.261, 4.842, 8.931], [-3.879, 3.945, 9.735], [-1.277, 2.087, 9.754], [-2.599, 5.67, 10.718], [-0.04, 3.865, 10.72], [0.696, 2.195, 11.101], [-1.866, 4.001, 11.102], [-0.619, 5.762, 12.029], [1.929, 3.95, 12.041], [-0.648, 3.012, 12.919], [-3.204, 4.818, 12.925], [0.596, 4.769, 13.876], [-1.962, 6.576, 13.876], [1.326, 3.096, 14.231], [-1.228, 4.908, 14.226], [0.017, 1.244, 15.18], [-2.539, 3.049, 15.18], [-0.008, 3.917, 16.065], [-2.565, 5.721, 16.066], [-1.321, 2.06, 17.02], [-3.875, 3.871, 17.016], [1.967, 4.002, 17.372], [-0.59, 5.81, 17.37], [0.654, 2.148, 18.323], [-1.902, 3.958, 18.331]]}}], "notes_on_the_results": {"notes": ["the search could add or remove atoms at the chemical potentials given, as if from a reservoir, and the interface energy includes what that gained; had the two crystals been their only source, with pure elements left over, the same cells would give 4.85 J/m², or less if those elements reacted in turn"]}, "run_times": ["structure search with the learned potential PET-MAD, 3 runs (116 to 251 atoms): 825 to 1,395 s each on 16 vCPUs (AMD EPYC).", "r²SCAN relaxation in our DFT code, 2 runs (116 to 240 atoms): 177 to 507 s each on 16 vCPUs (Intel Xeon).", "r²SCAN single point in our DFT code (240 atoms): 744 s on 16 vCPUs (Intel Xeon).", "r²SCAN single point in our DFT code (116 atoms): 94 s on 16 vCPUs (Intel Xeon)."]}